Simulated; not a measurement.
{"formula": "Ge4TeSe3", "space_group": "R3m", "property": "piezoelectric response", "method": {"name": "r²SCAN+rVV10, from the Berry phases and stresses of strained cells, the Born charges and the vibrations at Γ, at 0 K, with the response to a field in r²SCAN", "program": "dft", "known_error": "In our tests of r²SCAN on three crystals like wurtzite, d₃₃ was 2 to 20% from the measured one, and a soft crystal's coefficients, or those whose electrons' and atoms' parts largely cancel, can be much further off."}, "notes": ["The coefficients are the independent ones of one domain, in Voigt's notation, with x along a and y in the plane of a and b. e is for a held strain, and d for a free crystal.", "The values leave out spin–orbit coupling.", "The remaining notes are on the crystal's structure and ground state.", "The ground state's two gaps alone don't show whether spin–orbit coupling has inverted the bands.", "With spin–orbit coupling a gap in r²SCAN+rVV10 is usually too narrow, unless the bands are inverted, so it needn't be nearer the real one than the gap without."], "caution": "Some of these results are doubtful; see the notes after them.", "structure": {"cell": {"a": 7.955, "c": 10.702}, "sites": [["Ge", "3a", 0, 0, 0], ["Ge", "9b", 0.1599, 0.8401, 0.3338], ["Te", "3a", 0, 0, 0.5296], ["Se", "9b", 0.1672, 0.8328, 0.8763]], "relaxed_in": "r²SCAN+rVV10", "starting_structure": "an ordered model of a disordered alloy, made by putting other elements into a structure from the Materials Project or the Crystallography Open Database and relaxing it with the learned potential PET-OMat"}, "values": {"largest_longitudinal_e_C_per_m2": null, "largest_longitudinal_d_pC_per_N": null, "largest_shear_d_pC_per_N": null, "size_of_hydrostatic_d_pC_per_N": null, "largest_longitudinal_g_mV_m_per_N": null, "largest_thickness_coupling_k2_percent": null, "largest_shear_thickness_coupling_k2_percent": null, "largest_clamped_film_e31f_C_per_m2": null, "largest_harvesting_figure_GPa": null, "e_C_per_m2": null, "d_pC_per_N": null}, "ground_state": {"method": "r²SCAN+rVV10", "program": "dft", "energy_above_hull_meV_per_atom": 65, "magnetic_order": "none"}, "notes_on_the_results": {"notes": ["The numbers that follow are only as calculated, and are too unsure to count as results. In r²SCAN+rVV10 the least direct gap is only 0.23 eV, which is too small for us to rely on the response to a field.", "Piezoelectric stress coefficients, with x along a and y in the plane of a and b: e₁₅ = −1.52, e₂₂ = −1.09, e₃₁ = 0.23 and e₃₃ = −1.58 C/m². Strain coefficients, for a free crystal, as calculated but too unsure to count: d₁₅ = −104, d₂₂ = −47.4, d₃₁ = 20.3 and d₃₃ = −82.2 pC/N.", "Elastic constants, with the atoms free and no field: C₁₁ = 95.4, C₁₂ = 26.2, C₁₃ = 27.2, C₃₃ = 32.6, C₄₄ = 33.9 and C₁₄ = 21.1 GPa.", "The longitudinal e is largest in size along (x, y, z) = (0.00, 0.81, 0.58), at −1.98 C/m². Of that, +0.21 comes from the electrons with the atoms held, and −2.19 from the atoms' shifts.", "A plate's most nearly longitudinal thickness vibration has a coupling k² of up to 18.9%, with the plate's normal along c. Along it, the static permittivity with the cell held is 36.9, and the stiffness against stretching is 33 GPa. A shear thickness vibration's k² is up to 28.1%, with the normal along a. Its motion is along (x, y, z) = (0.00, 0.72, −0.70), with an e of 1.84 C/m² in size and a stiffness at zero field of 13.2 GPa. The static permittivity along that normal is 74.4.", "In a film that its substrate holds in the plane, the transverse coefficient e₃₁,f, which is the charge on its faces for a stretch in the plane, is up to 3.03 C/m² in size, with the film's normal along (x, y, z) = (0.00, 0.99, 0.12). With that normal, e₃₁,f is +3.03 C/m² for a stretch along (x, y, z) = (1.00, 0.00, 0.00), against +0.62 for one across that. Of the +3.03, +1.00 comes from the electrons with the atoms held, and +2.03 from the atoms' shifts, to which the vibration at 116 cm⁻¹ (66% Ge and 28% Te, by kinetic energy) gives +1.05. The harvesting figure e₃₁,f²/ε is up to 12.5 GPa, with the normal along (x, y, z) = (0.00, 0.87, 0.49), where e₃₁,f is 2.88 C/m² in size and the film's relative permittivity is 74.8.", "In size, the largest longitudinal d is 82.2 pC/N, along c. The largest voltage coefficient g of a plate with electrodes on its faces, which is d over the free crystal's permittivity, both along its normal, is 177 mV m/N, along c. The largest shear coefficient of any cut is 141 pC/N in size, with the field along a, and the shear in a plane that contains the field. The hydrostatic coefficient, which is the polarisation that an equal pressure on all sides gives, is 41.6 pC/N in size. For a field along the polar axis, in whichever sense gives the larger result, the least of the three principal strain coefficients is −20.3 pC/N.", "The remaining notes are on the crystal's structure and ground state.", "In r²SCAN+rVV10, a gap as narrow as this crystal's is often half the real one, or less."]}, "run_times": {"this_property": ["r²SCAN+rVV10 finite-difference Γ-point phonons with their ground state (8 atoms, 200 k-points): 72 s on 16 vCPUs (AMD EPYC).", "r²SCAN DFPT permittivity and Born charges with their ground state (8 atoms, 200 k-points, 864-point k-mesh for the density and further k-points of its own for the field's response): 63 s on 16 vCPUs (AMD EPYC).", "r²SCAN+rVV10 single point with Berry-phase polarisation (8 atoms, 8×8×8 k-mesh): 92 s on 4 vCPUs (AMD EPYC).", "r²SCAN+rVV10 single point with Berry-phase polarisation, 4 runs (8 atoms, 8×8×8 k-mesh): 53 to 65 s each on 16 vCPUs (AMD EPYC), summing to 3.8 min.", "Together these used 1.7 vCPU-hours."]}}